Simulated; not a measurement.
{"formula": "C4H10CdN6OS2", "space_group": "P2/c", "property": "orbital make-up of the electronic states", "method": {"name": "r²SCAN+rVV10, with Löwdin's projections of the states", "program": "our DFT code", "known_error": "In our tests on 61 crystals, our DFT code and VASP agreed within 0.05 eV on a centre and 1 point on a share nine times in ten, but another choice of orbitals often changes a share by 10 to 60% of itself, and typically moves a centre by 0.1 eV, or by 0.3 for an early metal's d and 0.7 for a metal's p."}, "notes": ["Our DFT code projects the states on free atoms' orbitals, made orthogonal by Löwdin's method, and our own script averages over energy, so counts and shares are approximate.", "A shell's centre is the mean energy of the middle 80% of its filled states, over all its element's atoms, and its marks are the means around their 10% and 90% points. Its count includes its share of the bonds, so a formally empty shell has one too.", "In our tests against measurement (in arXiv:1505.05245 and arXiv:2007.11150), r²SCAN put the d states of Zn and Cd 1.6 to 3.2 eV too high.", "Energies are from the valence-band top, and states are counted down to −12 eV, or −17 for Cd 4d. A shell may have gaps between its marks, so its centre is a mean and needn't be a level. Weight in a distant band can pull a mark far out, and the centre too.", "The shares of the highest filled and the lowest empty state are means over any states that are degenerate with them. Those within 0.3 eV can differ, since a flatter band nearby can outweigh that state.", "The rest of the states lies in shells that aren't named, such as most elements' outer s, or in no orbital, as between the atoms. Most metals' empty p shells aren't projected on, so their neighbours' counts and shares take in part of that weight.", "The remaining notes are on the crystal's structure and ground state.", "In a crystal of molecules, the gap in r²SCAN+rVV10 was typically 35 to 45% narrower than by G₀W₀ in our tests."], "caution": "Some of these results are doubtful; see the notes after them.", "structure": {"cell": {"a": 10.621, "b": 3.855, "c": 15.643, "beta": 123.03}, "sites": [["Cd", "2e", 0, 0.069, 0.25], ["C", "4g", 0.218, 0.2139, 1.001], ["C", "4g", 0.2297, 0.2258, 0.2957], ["O", "2f", 0.5, 0.7413, 0.25], ["N", "4g", 0.2336, 0.0665, 0.0824], ["N", "4g", 0.339, 0.2758, 0.9984], ["N", "4g", 0.3481, 0.3204, 0.3189], ["H", "4g", 0.1405, 0.002, 0.0819], ["H", "4g", 0.3353, -0.0219, 0.1419], ["H", "4g", 0.3271, 0.3989, 0.9374], ["H", "4g", 0.4442, 0.2435, 0.0616], ["H", "4g", 0.4513, 0.4111, 0.7735], ["S", "4g", 0.0411, 0.3338, 0.9003]], "relaxed_in": "r²SCAN+rVV10", "starting_structure": "a measured one from the Crystallography Open Database"}, "values": {"filled_shells": {"Cd 4d": {"electrons_per_atom": 9.9, "centre_eV": -7.38, "lower_mark_eV": -8.2, "upper_mark_eV": -6.1}, "C 2p": {"electrons_per_atom": 2.2, "centre_eV": -4.49, "lower_mark_eV": -8.5, "upper_mark_eV": -2.7}, "O 2p": {"electrons_per_atom": 5.0, "centre_eV": -4.38, "lower_mark_eV": -8.1, "upper_mark_eV": -2.3}, "N 2p": {"electrons_per_atom": 3.9, "centre_eV": -5.01, "lower_mark_eV": -9.4, "upper_mark_eV": -1.3}, "H 1s": {"electrons_per_atom": 0.5, "centre_eV": -7.99, "lower_mark_eV": -10.3, "upper_mark_eV": -5.2}, "S 3p": {"electrons_per_atom": 4.5, "centre_eV": -1.6, "lower_mark_eV": -5.3, "upper_mark_eV": -0.2}}, "shares_within_0.3_eV_of_the_valence_band_top_percent": {"S 3p": 80, "N 2p": 9, "C 2p": 3, "Cd 4d": 2, "H 1s": 1, "the rest": 5}, "shares_within_0.3_eV_of_the_conduction_band_bottom_percent": {"C 2p": 43, "N 2p": 31, "S 3p": 3, "H 1s": 1, "the rest": 21}, "shares_of_the_highest_filled_state_percent": {"S 3p": 83, "N 2p": 12, "C 2p": 2, "Cd 4d": 1, "the rest": 2}, "shares_of_the_lowest_empty_state_percent": {"C 2p": 40, "N 2p": 30, "H 1s": 3, "S 3p": 2, "the rest": 26}}, "ground_state": {"method": "r²SCAN+rVV10", "program": "our DFT code", "energy_above_hull_meV_per_atom": 152, "magnetic_order": "none"}, "notes_on_the_results": {"notes": ["What a shell has below the lowest energy that is counted, as in the 2s bands of N, O and F, is left out, so its count can be short. That limit may run through a band here, so the marks and centres of H 1s may depend on it.", "The remaining notes are on the crystal's structure and ground state.", "Its volume ends 6% smaller than in the measured structure from which it began. The calculation leaves out thermal and zero-point expansion."]}, "run_times": {"this_property": ["Our DFT code, r²SCAN+rVV10 single point with density of states (48 atoms, 63 k-points, 450-point k-mesh for the density of states): 57 s on 16 vCPUs (AMD EPYC)."]}}